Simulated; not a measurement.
{"formula": "ZrNiSn", "space_group": "F-43m", "property": "relaxed structure and ground state", "method": {"name": "OFR2", "program": "VASP 6.6.1", "in_general": "The crystal is relaxed with density functional theory in VASP, a plane-wave PAW code, using OFR2, a meta-GGA functional that takes the density's Laplacian in place of the orbitals' kinetic energy, with spin. DFT starts from a learned potential's guess (PET-MAD or PET-OMat) where that lies near the starting structure, and from the starting structure too where the guess goes far. A few collinear magnetic orders are tried wherever a moment survives, and the relaxation keeps the starting symmetry unless such an order lowers it. All this is at 0 K, for perfectly ordered crystals, without zero-point energy, spin–orbit coupling, a Hubbard U or long-range dispersion forces. VASP gives the energies, forces and stresses, and our own optimiser moves the atoms and the cell, with the stress corrected for the finite cutoff. In our tests 14 of 17 magnets with up to four atoms gave a result, for 4 to 38 core-hours each, and most larger ones hadn't after three hours on 16 CPUs. Its stress missed its energy's slope by enough to move the volumes of elemental H, Mn and Fe by 4 to 5%, and its forces on Zr were noisy by up to 0.08 eV/Å. Two elements that it doesn't take here converged in it to energies that seem too low by over 0.1 eV per atom, and a compound could do the same.", "caveats": ["In our tests this functional took one or more elements, which it isn't run on, to energies that seem too low by over 0.1 eV per atom. A compound could do the same."]}, "values": {"volume_Å3_per_atom": 18.82, "density_g_per_cm3": 7.9, "formation_energy_eV_per_atom": -0.757, "band_gap_eV": 0.57, "least_direct_gap_eV": 1.09, "magnetic_order": "none"}, "structure": {"cell": {"a": 6.09}, "sites": [["Zr", "4a", 0, 0, 0], ["Ni", "4c", 0.25, 0.25, 0.25], ["Sn", "4b", 0.5, 0.5, 0.5]], "relaxed_in": "OFR2", "starting_structure": "a calculated one from the Materials Project", "before_relaxation": {"space_group": "F-43m", "cell": {"a": 6.115}, "sites": [["Zr", "4a", 0, 0, 0], ["Ni", "4c", 0.25, 0.25, 0.25], ["Sn", "4b", 0.5, 0.5, 0.5]]}}, "notes_on_the_results": {"notes": ["Relaxed ZrNiSn: space group F-43m, 3 atoms in the primitive cell, 18.82 Å³ per atom, 7.90 g/cm³", "Neighbours: Zr has 4 Ni at 2.64 Å and 6 Sn at 3.04 Å. Ni has 4 Sn at 2.64 Å and 4 Zr at 2.64 Å. Sn has 4 Ni at 2.64 Å and 6 Zr at 3.04 Å.", "Formation energy: −0.757 eV per atom, from hcp Zr (space group P6_3/mmc), ferromagnetic fcc Ni (space group Fm-3m) and grey Sn (space group Fd-3m).", "Magnetism: no moments survive from a start with parallel spins.", "Band gap (OFR2): 0.57 eV, indirect, from Γ to X. The least direct gap is 1.09 eV, at X."]}, "run_times": {"this_calculation": ["VASP, OFR2 single point, 3 runs (3 atoms): from 9.5 min (5×5×5 k-mesh, spin-polarised, light settings) to 17 min (8×8×8 k-mesh) on 4 vCPUs (AMD EPYC), summing to 41 min.", "The learned potential PET-OMat, finite-difference Hessian to precondition DFT's relaxation (3 atoms): 9 s on 4 vCPUs (AMD EPYC).", "VASP, OFR2 relaxation (3 atoms, 6×6×6 k-mesh, 3 steps): 16 min on 4 vCPUs (AMD EPYC).", "VASP, OFR2 single point with band energies (3 atoms, 7×7×7 k-mesh, bands at 90 k-points): 16 min on 4 vCPUs (AMD EPYC).", "Together these used 4.9 vCPU-hours."]}}